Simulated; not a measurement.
{"formula": "K2CrCl6", "space_group": "Fm-3m", "property": "magnetic ground state among collinear orders", "method": {"name": "r²SCAN+U+rVV10 (U = 1 eV on Cr)", "program": "dft", "known_error": "On oxides and halides with a U in our tests, it told rightly whether a magnet has a net moment or is an antiferromagnet in 158 of 184, missed measured ordered moments by 0.3 μB on average, and gave an order to 10 of 11 that really have none. Its competing phases and elements may have used any of our builds. Put on one zero, their energies agreed within 0.13 meV per atom in nine of ten, but about one magnetic run in fifty ended in another state."}, "notes": ["The moments are spins alone, and a site's is that within a sphere whose radius is about 0.4 of its atom's shortest bond.", "The polarisation is averaged over about 0.1 eV.", "Moments that are too large can reverse the polarisation's sign, as they do in iron."], "caution": "Some of these results are doubtful; see the notes after them.", "values": {"magnetic_order": "ferromagnetic", "kind_of_order_is_decided_in_this_method": false, "net_moment_μB_per_formula_unit": 2.0, "magnetisation_T": 0.11, "site_moments_μB": {"Cr": 2.06, "Cl": -0.04}, "spin_polarisation_at_fermi_level_percent": 58, "list_of_orders": [{"order": "parallel spins", "energy_meV_per_magnetic_atom": 0}, {"order": "spins opposed in half of the Cr–Cr pairs at 6.77 Å", "energy_meV_per_magnetic_atom": 2.9}, {"order": "spins opposed in 2/3 of the Cr–Cr pairs at 6.77 Å", "energy_meV_per_magnetic_atom": 3.8}, {"order": "no moments", "energy_meV_per_magnetic_atom": 1873}]}, "structure": {"cell": {"a": 9.577}, "sites": [["K", "8c", 0.25, 0.25, 0.25], ["Cr", "4a", 0, 0, 0], ["Cl", "24e", 0.2394, 0, 0]], "relaxed_in": "r²SCAN+U+rVV10 (U = 1 eV on Cr)", "starting_structure": "a calculated one, made by putting other elements into a structure from the Materials Project or the Crystallography Open Database and relaxing it with the learned potential PET-OMat"}, "ground_state": {"method": "r²SCAN+U+rVV10", "program": "dft", "energy_above_hull_meV_per_atom": 55}, "notes_on_the_results": {"notes": ["By their coarse meshes of k-points, the list's energies can be several meV off.", "The magnetic order is undecided, since the lowest states are too close to rank with confidence. One of them has opposed spins and no net moment, and the values are for another.", "This is the lowest state found from seven collinear starts. The list's distances and energies, per Cr, are from rougher runs with fewer k-points, on the structure relaxed from parallel spins. With the two compared states relaxed and with the full k-points, the best other state lies 2.7 meV per Cr higher.", "The Cr ions lie on a symmetry axis and, by a rough count from the net moment, may have their d level partly filled, and no run started from a Jahn–Teller distortion that alternates from ion to ion. So r²SCAN+U+rVV10 could have missed a gap that needs such a distortion, or an order of the orbitals or charges.", "The electrons with a U may settle in several states, and this is the lowest that a search found in this cell. The orbitals with a U have less symmetry than the starting structure, and the atoms were free to follow. A run that starts from free atoms' orbitals, with high parallel spins, ends instead in another metallic state. That lies 12 meV per atom above the lowest state that a search of the orbitals finds, with both on a starting guess that a learned potential had relaxed and DFT hadn't.", "It isn't a half-metal: the minority spin has a gap of 2.01 eV, but the bands that touch have opposite spins.", "The crystal comes out as a metal with its U, which suits insulators: a U favours moments, and an order of charges or orbitals that would open a gap can be missed."]}}